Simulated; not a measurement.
{"formula": "Sc12Co5Sb", "space_group": "Immm", "property": "Mössbauer parameters", "of": {"nucleus": "121Sb"}, "method": {"name": "r²SCAN", "program": "dft", "known_error": "In our tests its isomer shifts missed 16 measured ones by 0.5 mm/s on average, and its quadrupole couplings missed 83 measured ones of various elements, three of them Sb's, by 10% in the median."}, "notes": ["The parameters are for atoms at rest. Velocities are for the γ ray of 37.13 keV. The coupling is eQVzz, for the ground level's tabulated quadrupole moment Q of −543 mb (Stone, IAEA, INDC(NDS)-0833, 2021).", "The hyperfine field rests on the calculated magnetic order, leaves out its orbital and dipolar parts, and isn't given as a value. At Sb in Pd₂MnSb it was 15% too large (Phys. Rev. C 13, OSTI 7362589).", "The isomer shift is against InSb, from the density at the nucleus by a straight line that is fitted to the measured shifts of 16 sites. In our tests that line put InSb itself at +0.47 mm/s, and not at zero. How well it ranks similar crystals hasn't been tested.", "Spin–orbit coupling is left out, which can move the gradients at and beside Sb. In our tests it moved some heavy elements' by next to nothing, and Bi's in Bi₂Se₃ by over half.", "The gradients are those of the magnetic state, whose order, uneven filling of the orbitals or slight distortion can give a site a gradient or an asymmetry that the structure's symmetry forbids.", "The remaining notes are on the crystal's structure and ground state.", "r²SCAN can give a metal moments that are too large, or that the real one lacks, and can choose the wrong order."], "structure": {"cell": {"a": 8.738, "b": 8.761, "c": 9.154}, "sites": [["Sc", "8l", 0, 0.201, 0.219], ["Sc", "8m", 0.3033, 0, 0.3123], ["Sc", "8n", 0.2781, 0.1829, 0], ["Co", "2a", 0, 0, 0], ["Co", "4g", 0, 0.3681, 0], ["Co", "4j", 0.5, 0, 0.117], ["Sb", "2c", 0.5, 0.5, 0]], "relaxed_in": "r²SCAN", "starting_structure": "a calculated one from the Alexandria database"}, "values": {"sites": {"Sb": {"isomer_shift_mm_per_s": 1.87, "quadrupole_coupling_mm_per_s": 1.85, "Vzz_1e21_V_per_m2": -4.21, "asymmetry": 0.68, "Vzz_axis": "along c", "contact_hyperfine_field_T": null}}}, "ground_state": {"method": "r²SCAN", "program": "dft", "energy_above_hull_meV_per_atom": 0, "magnetic_order": "ferrimagnetic", "kind_of_order_is_decided_in_this_method": false}, "notes_on_the_results": {"notes": ["At Sb the calculation gives a contact hyperfine field of zero.", "By Löwdin's projections, Sb's valence shell holds 1.59 s and 4.19 p electrons, of which the p orbital along the axis of Vzz holds 1.40 electrons, and the two across it 1.39 each on average. These counts move charge from anions to cations, so they compare only between sites with like neighbours, and to about 0.03 electron. In our tests an imbalance of under 0.2 electron followed the gradient poorly. In a few test crystals an s electron was worth about −19 mm/s of shift, and a p electron +1."]}, "run_times": {"this_property": ["r²SCAN single point with electric field gradients, 2 runs (36 atoms, spin-polarised): 19 min (96 k-points) and 49 min (144 k-points) on 32 vCPUs (Intel Xeon).", "r²SCAN single point (36 atoms, 128 k-points, spin-polarised): 22 min on 32 vCPUs (AMD EPYC).", "Together these used 48 vCPU-hours."]}}